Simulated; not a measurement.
{"formula": "Cs2TlVSe4", "space_group": "I-42m", "property": "effective masses", "method": {"name": "r²SCAN+rVV10 without spin–orbit coupling or phonons, as the bare bands' conductivity masses, averaged over each edge's carriers at 300 K", "program": "The DFT code and BoltzTraP2 26.3.1", "known_error": "In our tests against HSE06 with spin–orbit coupling, r²SCAN's mean masses were 8% off for the electrons of 12 semiconductors and 13% off for the holes of nine, which were mostly too light."}, "notes": ["A carrier's mass is the harmonic mean over directions.", "The distance to the next band is the least at one k-point, among the states within 0.1 eV of the edge.", "Spin–orbit coupling on its heavy atoms can change the masses markedly.", "Coordinates of k are in the reciprocal axes of the conventional cell.", "The remaining notes are on the crystal's structure and ground state.", "The gap in r²SCAN+rVV10 is typically 20 to 30% too narrow, by our tests."], "structure": {"cell": {"a": 8.472, "c": 7.696}, "sites": [["Cs", "4c", 0, 0.5, 0], ["Tl", "2a", 0, 0, 0], ["V", "2b", 0, 0, 0.5], ["Se", "8i", 0.1513, 0.1513, 0.3189]], "relaxed_in": "r²SCAN+rVV10", "starting_structure": "a calculated one from the Open Quantum Materials Database"}, "values": {"electron_mass_mₑ": 1.7, "electron_masses_by_direction_mₑ": {"in the ab plane": 1.9, "along c": 1.3}, "electron_density_of_states_mass_mₑ": 1.6, "effective_density_of_conduction_states_at_300_K_per_cm3": 5.1e+19, "conduction_bottom_at": "zone-boundary point k = (1, 0, 0)", "distance_to_the_next_conduction_band_eV": 0.43, "hole_mass_mₑ": 1.6, "hole_masses_by_direction_mₑ": {"in the ab plane": 9.0, "along c": 0.62}, "hole_density_of_states_mass_mₑ": 7.9, "effective_density_of_valence_states_at_300_K_per_cm3": 5.5e+20, "valence_top_at": "zone-boundary point k = (0.5, 0, 0.5)", "distance_to_the_next_valence_band_eV": 0.08}, "ground_state": {"method": "r²SCAN+rVV10", "program": "dft", "energy_above_hull_meV_per_atom": 33, "magnetic_order": "none"}, "run_times": {"this_property": ["r²SCAN+rVV10 single point with band energies (8 atoms, 32 k-points, bands at 27 k-points): 27 s on 4 vCPUs (Intel Xeon).", "r²SCAN+rVV10 single point with band energies, 4 runs (8 atoms, 32 k-points): from 21 s (bands at 159 k-points) to 55 s (bands at 320 k-points) on 16 vCPUs (Intel Xeon), summing to 2.5 min.", "BoltzTraP2, band interpolation and Boltzmann transport (8 atoms, 6 bands, 402 irreducible k-points): 5 s on 4 vCPUs (AMD EPYC).", "Together these used 41 vCPU-minutes."]}}